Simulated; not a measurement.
{"formula": "B4C", "space_group": "Cm", "property": "sound speeds, the Debye temperature, and rough estimates of the thermal conductivity", "method": {"name": "Christoffel's equation for sound, starting from the crystal as relaxed in r²SCAN+rVV10", "program": "dft", "run_in": "r²SCAN+rVV10", "by_quantity": ["Debye temperature, longitudinal speed of sound, transverse speed of sound: r²SCAN+rVV10, from the elastic constants"], "in_general": "The elastic constants, from strained cells in the ground state's own method, give the speeds and the Debye temperature. Cahill's model gives the conductivity of a glass, and Slack's formula a rough one for the crystal, with no scattering calculated and the anharmonicity guessed from Poisson's ratio. In our test on 51 measured crystals, with r²SCAN's elastic constants, Slack's was typically off by a factor of 2.6, either way. The ground state's own program gives the stresses. Our own scripts fit the elastic constants to them, and apply the published formulas.", "caveats": ["Real boron carbide has mostly B₁₁C icosahedra and C–B–C chains, and is rhombohedral because the C takes different places in different icosahedra. In this ordered monoclinic model it always takes the same."]}, "structure": {"cell": {"a": 8.746, "b": 5.59, "c": 5.04, "beta": 118.78}, "sites": [["B", "2a", 0, 0, 0], ["B", "2a", 0.1852, 0, 0.6571], ["B", "2a", 0.3833, 0, 0.6314], ["B", "2a", 0.6939, 0, 0.8084], ["B", "4b", 0.0248, 0.1625, 0.3242], ["B", "4b", 0.1327, 0.2569, 0.1186], ["B", "4b", 0.2509, 0.2544, 0.5143], ["B", "4b", 0.3566, 0.161, 0.304], ["C", "2a", 0.1965, 0, 0.9944], ["C", "2a", 0.5727, 0, 0.9233], ["C", "2a", 0.8179, 0, 0.701]], "relaxed_in": "r²SCAN+rVV10", "starting_structure": "a calculated one from the Materials Project"}, "values": {"longitudinal_sound_speed_of_a_polycrystal_in_km/s": 14.42, "shear_sound_speed_of_a_polycrystal_in_km/s": 9.11, "Debye_mean_of_the_sound_speeds_in_km/s": 9.98, "highest_sound_speed_in_any_direction_in_km/s": 15.35, "lowest_sound_speed_in_any_direction_in_km/s": 8.08, "acoustic_impedance_of_a_polycrystal_in_MRayl": 36.7, "Debye_temperature_from_the_elastic_constants_in_K": 1539, "least_lattice_thermal_conductivity_at_300_K_by_Cahill's_model_in_W/(m_K)": 1.86, "lattice_thermal_conductivity_at_300_K_by_Slack's_formula_in_W/(m_K)": 104.1}, "notes_on_the_results": {"notes": ["Sound, from the elastic constants by the DFT code's r²SCAN+rVV10: in a polycrystal 14.42 km/s lengthwise and 9.11 in shear, from a bulk modulus of 248 GPa, a shear modulus of 212 GPa and a density of 2.55 g/cm³. Its acoustic impedance is 36.7 MRayl.", "The three waves' speeds in km/s are 14.37, 8.87 and 8.79 along a; 14.94, 9.77 and 8.13 along b; 14.22, 9.97 and 8.41 along c. Over all directions they range from 8.08 to 15.35.", "Debye temperature: 1539 K, from a mean speed of 9.98 km/s, which is over the single crystal's directions and weights the slowest waves most.", "Cahill's model gives 1.86 W/(m K) at 300 K for the conductivity that its lattice would have as a glass, which is roughly the least that it could have.", "Slack's formula gives 100 W/(m K) at 300 K, for 15 atoms in the primitive cell and a Grüneisen parameter of 1.17, which is only guessed from Poisson's ratio, 0.17. No scattering of phonons was calculated."]}, "run_times": {"this_calculation": ["r²SCAN+rVV10 relaxation in a fixed cell for the elastic constants, 9 runs (15 atoms, 180 k-points): from 11 s (2 steps) to 2.4 min (6 steps) on 16 vCPUs, summing to 7.5 min."]}}